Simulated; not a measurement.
{"formula": "NaGaSiS4", "space_group": "Cmcm", "property": "orbital make-up of the electronic states", "method": {"name": "r²SCAN, with Löwdin's projections of the states", "program": "our DFT code", "known_error": "In our tests on 61 crystals, our DFT code and VASP agreed within 0.05 eV on a centre and 1 point on a share nine times in ten, but another choice of orbitals often changes a share by 10 to 60% of itself, and typically moves a centre by 0.1 eV, or by 0.3 for an early metal's d and 0.7 for a metal's p."}, "notes": ["Our DFT code projects the states on free atoms' orbitals, made orthogonal by Löwdin's method, and our own script averages over energy, so counts and shares are approximate.", "A shell's centre is the mean energy of the middle 80% of its filled states, over all its element's atoms, and its marks are the means around their 10% and 90% points. Its count includes its share of the bonds, so a formally empty shell has one too.", "Energies are from the valence-band top, and states are counted down to −17 eV. A shell may have gaps between its marks, so its centre is a mean and needn't be a level. Weight in a distant band can pull a mark far out, and the centre too.", "The shares of the highest filled and the lowest empty state are means over any states that are degenerate with them. Those within 0.3 eV can differ, since a flatter band nearby can outweigh that state.", "The rest of the states lies in shells that aren't named, such as most elements' outer s, or in no orbital, as between the atoms. At the lowest empty state it is so large that the named shells are a poor description. Most metals' empty p shells aren't projected on, so their neighbours' counts and shares take in part of that weight.", "The remaining notes are on the crystal's structure and ground state.", "The gap in r²SCAN is typically 20 to 30% too narrow, by our tests."], "values": {"filled_shells": {"Ga 4s": {"electrons_per_atom": 0.9, "centre_eV": -7.69, "lower_mark_eV": -13.9, "upper_mark_eV": -4.9}, "Ga 4p": {"electrons_per_atom": 1.6, "centre_eV": null, "lower_mark_eV": null, "upper_mark_eV": -2.2}, "Si 3p": {"electrons_per_atom": 2.1, "centre_eV": null, "lower_mark_eV": null, "upper_mark_eV": -3.3}, "S 3p": {"electrons_per_atom": 4.7, "centre_eV": -2.61, "lower_mark_eV": -5.7, "upper_mark_eV": -0.7}}, "shares_within_0.3_eV_of_the_valence_band_top_percent": {"S 3p": 99, "the rest": 1}, "shares_within_0.3_eV_of_the_conduction_band_bottom_percent": {"Ga 4s": 30, "S 3p": 16, "Si 3p": 14, "Ga 4p": 9, "the rest": 31}, "shares_of_the_highest_filled_state_percent": {"S 3p": 99, "the rest": 1}, "shares_of_the_lowest_empty_state_percent": {"Ga 4s": 27, "S 3p": 13, "Si 3p": 11, "Ga 4p": 9, "the rest": 40}}, "structure": {"cell": {"a": 7.732, "b": 11.374, "c": 7.089}, "sites": [["Na", "4a", 0, 0, 0], ["Ga", "4c", 0, 0.3692, 0.25], ["Si", "4c", 0, 0.6325, 0.25], ["S", "8f", 0, 0.2523, 0.5124], ["S", "8g", 0.2112, 0.5111, 0.25]], "relaxed_in": "r²SCAN", "starting_structure": "a calculated one from the Alexandria database"}, "ground_state": {"method": "r²SCAN", "program": "our DFT code", "energy_above_hull_meV_per_atom": 40, "magnetic_order": "none"}, "notes_on_the_results": {"notes": ["Part of Ga 4p lies far down, among the s bands, which pull its lower mark down to −13.5 eV, and can pull its centre too, which comes out at −6.26 eV, so neither is given as a value.", "Part of Si 3p lies far down, among the s bands, which pull its lower mark down to −13.0 eV, and can pull its centre too, which comes out at −6.88 eV, so neither is given as a value."]}, "run_times": {"this_property": ["Our DFT code, r²SCAN single point with density of states (14 atoms, 4×4×4 k-mesh, 648-point k-mesh for the density of states): 22 s on 16 vCPUs (Intel Xeon)."]}}